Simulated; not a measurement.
{"material": "amorphous Al₇₇Si₂₃ oxide", "family": "silicate glasses and oxynitrides", "design": {"base": "Al", "second": "Si", "second_percent": 23, "third": null, "third_percent": 0, "fourth": null, "fourth_percent": 0, "nitrogen": 0}, "nominal_atomic_percent": {"Al": 29.45, "O": 61.76, "Si": 8.8}, "method": "One cell of this glass, which learned potentials quenched from the melt and DFT then relaxed. One cell's values scatter about the glass's. Springs kept the hot anions from pairing. So fast a quench leaves more disorder than a real glass has, and the composition may really crystallise or unmix. VASP then calculated the cells in r²SCAN+rVV10 at one k-point, without spin. A learned potential proposes how the ions follow a strain or a field, and directions in which it slides are pinned. That can leave one cell's modulus a fifth too high. The moduli are Voigt's averages, an upper bound. Neighbours are counted within 1.32 times the cation's usual distance to its three nearest anions, and their means are over the cations. The mean bond length averages each kind of bond's median. The formation energy is from the elements' crystals and molecules, with no correction. The electrons' responses are plain r²SCAN's. The spectrum is of independent electrons on a finer mesh, with the empty bands raised by HSE06's shift. Tauc's line is fitted where α is 30,000 to 200,000 per cm, and no gap is given where it ends well below the cells' lowest transitions. The index is at 633 nm, from ε∞ in a finite field, with that spectrum's dispersion.", "check_against_measurements": {"summary": "Against measurements on dense films and bulk glasses of oxides and oxynitrides, this method's mean error, and its root-mean-square error in a change, were: density 1% low and 5% (45 cases); Young's modulus 18% low and 21% (29 cases); index 1% high and 3% (34 cases); dielectric constant κ 3% low and 37% (76 cases); Tauc gap 13% low and 23% (31 cases, and 1 with no value). Over amorphous materials of all sorts, they were 1% high and 2% for 50 bond lengths, and 1% high and 13% for 53 coordination numbers. No formation energy or thermal conductivity was compared.", "properties": {"density": {"bar": "met", "least_change_taken_as_resolved": "12%"}, "Young's modulus": {"bar": "missed, with an error in a change of 21% (23% among films), against a bar of 11% and 64% for predicting no change", "least_change_taken_as_resolved": "26%"}, "refractive index": {"bar": "missed, with an error in a change of 4.1% among films, against a bar of 3.5% and 19% for predicting no change", "least_change_taken_as_resolved": "7%"}, "dielectric constant κ": {"bar": "missed, with an error in a change of 37% (45% among films), against a bar of 15% and 90% for predicting no change", "least_change_taken_as_resolved": "45%"}, "Tauc gap": {"bar": "missed, with an error in a change of 23%, against a bar of 9% and 39% for predicting no change", "least_change_taken_as_resolved": "26%"}, "mean bond length": {"bar": "missed, with an error in a change of 2.7% among films, against a bar of 2% and 22% for predicting no change", "least_change_taken_as_resolved": "4%"}, "mean coordination number": {"bar": "missed, with an error in a change of 13% (15% among films), against a bar of 10% and 69% for predicting no change", "least_change_taken_as_resolved": "17%"}}}, "atoms_in_the_cell": {"Al": 30, "O": 63, "Si": 9}, "density_g_per_cm3": 3.034, "youngs_modulus_gpa": 156.115, "mean_coordination": 4.538, "mean_bond_length_angstrom": 1.78, "formation_energy_ev_per_atom": -3.135, "static_dielectric_constant": 7.378, "refractive_index": 1.643, "tauc_gap_ev": 5.789, "bulk_modulus_gpa": 112.047, "shear_modulus_gpa": 61.57, "electronic_dielectric_constant": 2.664, "hse06_gap_between_levels_at_gamma_ev": 5.587, "failures": [], "structure_from_the_learned_potential": {"cubic_cell_side_angstrom": 10.434, "positions_angstrom": {"Al": [[5.013, 3.587, 9.829], [8.642, 6.265, 5.933], [8.155, 3.429, 0.638], [3.192, 9.211, 6.775], [0.491, 8.003, 9.466], [5.724, 6.612, 9.831], [8.598, 9.477, 7.502], [0.043, 8.671, 1.916], [2.619, 1.326, 0.051], [3.021, 6.03, 0.065], [3.668, 2.357, 7.281], [3.115, 6.716, 5.613], [0.49, 8.465, 6.332], [5.222, 5.121, 7.238], [1.475, 4.238, 4.69], [5.227, 0.846, 0.564], [9.472, 2.53, 6.348], [5.59, 0.098, 7.916], [8.352, 6.447, 0.635], [9.888, 6.449, 3.65], [4.592, 4.039, 4.397], [0.556, 4.948, 7.03], [9.729, 0.522, 10.23], [1.025, 2.335, 8.578], [5.906, 7.865, 6.773], [8.233, 4.596, 8.553], [4.392, 1.17, 4.897], [2.053, 4.774, 2.36], [0.495, 5.166, 9.963], [7.599, 1.684, 9.066]], "O": [[8.717, 2.891, 8.036], [0.0, 1.312, 4.846], [6.632, 7.411, 0.817], [10.001, 8.402, 7.91], [10.082, 7.162, 5.299], [0.707, 5.339, 3.361], [2.094, 7.766, 6.752], [4.076, 2.35, 3.546], [6.24, 6.487, 3.166], [6.793, 9.302, 7.425], [10.048, 9.328, 0.342], [10.432, 3.87, 5.72], [3.09, 4.686, 3.824], [1.89, 9.103, 9.339], [2.336, 1.132, 1.755], [1.676, 6.481, 9.418], [3.79, 10.272, 0.18], [4.406, 8.2, 5.933], [4.437, 3.752, 8.126], [1.789, 4.535, 0.623], [6.959, 8.98, 2.877], [5.389, 6.668, 8.051], [5.753, 0.223, 4.514], [9.302, 9.683, 5.848], [0.923, 4.087, 8.505], [10.329, 9.494, 3.434], [6.156, 0.88, 1.976], [6.22, 4.018, 3.754], [4.247, 2.316, 0.291], [4.189, 0.631, 6.667], [8.456, 5.494, 4.258], [8.764, 0.3, 8.716], [9.324, 4.321, 10.14], [2.385, 2.52, 6.044], [4.518, 5.44, 5.702], [9.325, 5.543, 7.407], [2.595, 7.479, 4.117], [0.773, 1.462, 10.077], [9.342, 7.246, 2.184], [7.383, 5.877, 9.563], [3.04, 6.227, 1.832], [6.484, 1.657, 7.536], [7.231, 7.118, 6.062], [1.475, 3.025, 3.269], [4.472, 8.314, 2.364], [8.534, 1.729, 0.355], [1.611, 10.035, 6.34], [4.067, 7.58, 10.178], [4.239, 9.316, 8.289], [0.369, 1.599, 7.137], [6.783, 3.268, 9.882], [4.654, 5.22, 10.308], [2.523, 0.742, 4.412], [7.842, 4.84, 1.774], [6.166, 0.539, 9.57], [8.218, 0.607, 3.648], [5.121, 2.794, 5.769], [1.764, 8.393, 1.777], [2.728, 1.811, 8.683], [7.939, 2.49, 5.508], [6.817, 4.328, 7.113], [9.889, 6.723, 10.209], [1.912, 5.376, 6.038]], "Si": [[6.725, 0.111, 3.252], [6.689, 2.816, 6.409], [6.013, 7.829, 2.312], [2.957, 7.684, 2.594], [1.402, 1.145, 5.776], [3.433, 8.987, 9.685], [7.166, 5.176, 3.276], [2.549, 1.828, 3.132], [9.504, 0.016, 4.389]]}}, "structure_relaxed_by_dft": {"cubic_cell_side_angstrom": 10.425, "positions_angstrom": {"Al": [[5.01, 3.582, 9.831], [8.634, 6.266, 5.932], [8.153, 3.422, 0.645], [3.19, 9.204, 6.77], [0.486, 7.993, 9.452], [5.719, 6.611, 9.826], [8.589, 9.47, 7.493], [0.039, 8.659, 1.906], [2.611, 1.323, 0.048], [3.02, 6.019, 0.059], [3.67, 2.362, 7.271], [3.119, 6.714, 5.613], [0.494, 8.458, 6.332], [5.217, 5.12, 7.236], [1.476, 4.229, 4.688], [5.218, 0.841, 0.568], [9.461, 2.532, 6.344], [5.584, 0.1, 7.912], [8.349, 6.436, 0.633], [9.884, 6.449, 3.651], [4.589, 4.036, 4.397], [0.561, 4.957, 7.023], [9.713, 0.516, 10.223], [1.022, 2.333, 8.572], [5.901, 7.861, 6.766], [8.226, 4.594, 8.547], [4.39, 1.173, 4.897], [2.054, 4.77, 2.357], [0.493, 5.159, 9.953], [7.59, 1.684, 9.063]], "O": [[8.703, 2.889, 8.026], [0.004, 1.31, 4.834], [6.627, 7.411, 0.815], [9.987, 8.395, 7.9], [10.074, 7.16, 5.297], [0.709, 5.338, 3.358], [2.095, 7.757, 6.754], [4.069, 2.344, 3.541], [6.226, 6.476, 3.159], [6.787, 9.297, 7.415], [10.036, 9.312, 0.334], [0.002, 3.87, 5.72], [3.092, 4.674, 3.816], [1.881, 9.096, 9.327], [2.32, 1.122, 1.751], [1.678, 6.474, 9.403], [3.783, 10.263, 0.184], [4.402, 8.19, 5.929], [4.443, 3.748, 8.125], [1.791, 4.532, 0.621], [6.964, 8.968, 2.889], [5.383, 6.669, 8.045], [5.757, 0.229, 4.522], [9.296, 9.681, 5.845], [0.922, 4.082, 8.493], [10.318, 9.473, 3.429], [6.145, 0.871, 1.978], [6.214, 4.007, 3.753], [4.239, 2.312, 0.299], [4.185, 0.635, 6.664], [8.449, 5.497, 4.256], [8.754, 0.299, 8.708], [9.314, 4.318, 10.13], [2.387, 2.525, 6.033], [4.515, 5.436, 5.698], [9.319, 5.542, 7.402], [2.6, 7.475, 4.115], [0.77, 1.453, 10.063], [9.331, 7.234, 2.18], [7.375, 5.874, 9.552], [3.043, 6.223, 1.828], [6.474, 1.657, 7.532], [7.217, 7.107, 6.05], [1.467, 3.02, 3.268], [4.47, 8.32, 2.36], [8.53, 1.725, 0.358], [1.612, 10.026, 6.336], [4.064, 7.572, 10.17], [4.233, 9.316, 8.283], [0.372, 1.598, 7.128], [6.78, 3.266, 9.872], [4.653, 5.214, 10.305], [2.522, 0.74, 4.413], [7.838, 4.839, 1.771], [6.156, 0.544, 9.566], [8.22, 0.617, 3.637], [5.109, 2.795, 5.768], [1.76, 8.385, 1.767], [2.728, 1.815, 8.673], [7.933, 2.477, 5.5], [6.811, 4.329, 7.104], [9.883, 6.712, 10.199], [1.915, 5.377, 6.027]], "Si": [[6.727, 0.111, 3.257], [6.682, 2.814, 6.403], [6.011, 7.825, 2.312], [2.957, 7.68, 2.589], [1.401, 1.145, 5.77], [3.424, 8.978, 9.677], [7.161, 5.168, 3.274], [2.542, 1.822, 3.126], [9.5, 0.015, 4.382]]}}, "run_times": ["melt and quench on the learned potential PET-MAD-S 1.6 (with VASP's single points, to correct its pressure), 3 runs (102 atoms): 2,771 to 3,004 s each on 4 vCPUs (Intel Xeon).", "r²SCAN+rVV10 relaxation in VASP, 6 runs (102 atoms): 172 to 324 s each on 16 vCPUs (AMD EPYC, Intel Xeon).", "r²SCAN response to a field in VASP, 4 runs (102 atoms): 372 to 565 s each on 16 vCPUs (AMD EPYC, Intel Xeon).", "r²SCAN+rVV10 force constants in VASP, 4 runs (102 atoms): 400 to 535 s each on 16 vCPUs (AMD EPYC, Intel Xeon).", "r²SCAN+rVV10 elastic constants in VASP, 6 runs (102 atoms): 483 to 1,765 s each on 16 vCPUs (AMD EPYC, Intel Xeon).", "HSE06 levels in VASP, 4 runs (102 atoms): 85 to 141 s each on 16 vCPUs (AMD EPYC, Intel Xeon).", "r²SCAN optical spectrum in VASP, 4 runs (102 atoms): 399 to 533 s each on 16 vCPUs (AMD EPYC, Intel Xeon).", "melt and quench on the learned potential PET-MAD-S 1.6, 3 runs (102 atoms): 2,827 to 3,025 s each on 4 vCPUs (Intel Xeon)."]}